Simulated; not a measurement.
{"formula": "Ta4AlC3", "space_group": "P6_3/mmc", "property": "the elastic constants, and the bulk, shear and Young's moduli", "method": {"name": "small strains, starting from the crystal as relaxed in vdW-DF-cx", "program": "VASP 6.6.1", "run_in": "vdW-DF-cx", "as_run": ["VASP strained the relaxed crystal, in vdW-DF-cx."], "in_general": "The cell is strained slightly along each independent direction, its atoms are relaxed, and the elastic constants are read from the stresses, in the ground state's own method and magnetic order. The moduli are Hill's means for a dense polycrystal at 0 K. They say how a perfect crystal gives at first, and nothing of when it yields or breaks. Our DFT code, VASP or ABINIT gives the forces and stresses, and our own scripts fit the constants to them. Outside our DFT code they also relax the atoms, and they correct VASP's stress for its cutoff.", "caveats": ["Two forms have this group. This is β, with some Ta in trigonal prisms of C, and α is calculated apart."]}, "notes": ["VASP strained the relaxed crystal, in vdW-DF-cx."], "structure": {"cell": {"a": 3.08, "c": 24.583}, "sites": [["Ta", "4f", "1/3", "2/3", 0.0547], ["Ta", "4f", "1/3", "2/3", 0.6593], ["Al", "2c", "1/3", "2/3", 0.25], ["C", "2a", 0, 0, 0], ["C", "4e", 0, 0, 0.1102]], "relaxed_in": "vdW-DF-cx", "starting_structure": "a calculated one from the Materials Project"}, "values": {"bulk_modulus_in_GPa": 250, "shear_modulus_in_GPa": 155, "Young's_modulus_in_GPa": 386}, "notes_on_the_results": {"notes": ["Elastic constants in GPa (atoms relaxed under strains of about 2%, x along a and y in the plane of a and b): C₁₁ = 472, C₁₂ = 139, C₁₃ = 149, C₃₃ = 430, C₄₄ = 149.", "A polycrystal, by Hill's mean: bulk modulus 250 GPa, shear modulus 155 GPa, Young's modulus 386 GPa, Poisson's ratio 0.24."]}, "run_times": {"this_calculation": ["The learned potential PET-OMat, finite-difference Hessian to precondition DFT's relaxation, 4 runs (16 atoms): 8 to 10 s each on 4 vCPUs (AMD EPYC), summing to 36 s.", "VASP, vdW-DF-cx relaxation in a fixed cell for the elastic constants, 4 runs (16 atoms, 1,083 k-points): from 7.0 min (3 steps) to 28 min (4 steps) on 32 vCPUs, summing to 71 min.", "Together these used 38 vCPU-hours."]}}